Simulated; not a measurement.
{"material": "ZrSSe (Se–Zr–S from the bottom) on ZrSSe (S–Zr–Se from the bottom), parallel", "series": ["One layer on ZrSSe (S–Zr–Se from the bottom), parallel, on a common lattice: the upper layer changes", "ZrSSe (Se–Zr–S from the bottom) on one layer, parallel, on a common lattice: the lower layer changes", "Bilayers of one compound, octahedral (T), with a centre of inversion: the compound changes"], "method": "Plane-wave PAW DFT in VASP, with static nuclei and a dipole correction, for a free-standing stack. It's relaxed in r²SCAN+rVV10 at 380 eV and 12×12 k-points, and again in each of rev-vdW-DF2, optB86b-vdW and LDA, on that method's own lattice. The lattice is the lone layer's. HSE06-D3(BJ) gives single points on the r²SCAN+rVV10 structures, at 350 eV and 9×9 k-points. Levels are generalised Kohn–Sham ones, on the mesh and the lines of symmetry, or for HSE06 on its mesh and at the main method's edges and valleys. Spin–orbit coupling is left out unless it's named, and starts with spin were tried in r²SCAN+rVV10. Each layer's type of structure is assumed, and it may never have been made in that form. The whole upper layer is shifted along the cell's long diagonal, and at each shift only its mean place in the plane is held. Each stacking keeps its symmetry, which in the hollows is threefold. Barriers and stresses are read from a Fourier series through those energies and slopes. Real bilayers switch by moving their walls, so the barrier gives no coercive field. The FFT grids are set by hand, so that compared runs share them, and VASP warns wherever one is under its accurate size.", "definitions": "In the eclipsed stacking the facing anions lie over each other, and the hollow ones are a third and two thirds of the cell's long diagonal from it. A stacking's letters are its planes' sites from the bottom, with capitals for the anions and a space between layers. Two layers are parallel if the sites run the same way from the first plane of each to its second. The binding energy is against the layers alone on the same lattice, per area of one interface, and a spacing is between the facing planes of atoms.", "known_errors": ["Against measurements, r²SCAN+rVV10's mean absolute error, as a share of their mean, is 16% for the steps of BN's and four dichalcogenides' parallel stacks of 2 to 6 layers (chiefly Wang et al., arXiv:2108.07659, and Cao et al., arXiv:2407.20303; 14 values, mostly too low; 18% in changes between like cases, with 13 of 16 the right way; mark met); 2.8% for a BN bilayer's steps up to 1.7 GPa (arXiv:2609.30491; 5 values, mostly too high; 13% in changes between like cases, with 10 of 10 the right way; mark met); 6% for the splittings at K between the layers of WSe₂ (2 values; 36% in changes between like cases, with 1 of 1 the right way; mark met); 7% for bilayers' shear modes (10 values, mostly too low; 29% in changes between like cases, with 4 of 4 the right way; mark met); 6% for their breathing modes (7 values, mostly too low; 48% in changes between like cases, with 5 of 5 the right way; mark met); 51% for a shear wall's width in WS₂ (Weston et al., arXiv:1911.12664, who don't define it; 1 value, too high; mark missed); 0.3% for hexagonal layers' lattice constants, against their bulk crystals' (11 values, mostly too high; 2.2% in changes between like cases, with 53 of 53 the right way; mark met); 1.6% for the distances between layers' middles, against their bulk crystals' (13 values, mostly too high; 3.4% in changes between like cases, with 67 of 67 the right way; mark met). The marks are our own, and were set beforehand.", "Barriers and binding energies weren't checked against measurements. In an early sample of these bilayers, the bridge's energy differs from the RPA's by 6% (40 cases, and 30% at worst) in r²SCAN+rVV10, and by 77% (40 cases, mostly above, and 124% at worst) in HSE06-D3(BJ). Neither the RPA nor HSE06-D3(BJ) has its own spacings, on which that energy depends steeply.", "The LDA has no long-range dispersion. Its binding energies in an early sample of bilayers differ from r²SCAN+rVV10's by 34% (144 cases, mostly below, and 50% at worst).", "In an early sample, Quantum ESPRESSO differs from VASP by 7% (47 cases, mostly below, and at worst −9.9 against +1.9 mV) in the step, and 11% (56 cases, mostly below, and 18% at worst) in the bridge's energy. Each such percentage is the sum of the differences' sizes over the sum of the values'. A later case can differ by more than the sample's worst.", "A Janus layer's own step differs between the codes through Quantum ESPRESSO's potentials, which were made for PBE. In one MoSSe layer its step is 11% under VASP's with PseudoDojo's and 5% over with SG15's, while harder potentials move VASP's by under 2%.", "Band edges and gaps weren't checked against measurements. These methods' gaps, HSE06's included, are usually under a free layer's quasiparticle gap."], "layers_from_the_bottom": [{"layer": "ZrSSe (S–Zr–Se from the bottom)", "structure": "octahedral (T)", "r²SCAN+rVV10": {"own_lattice_constant_A": 3.733, "strain_percent": 0.0, "size_of_its_own_step_V": 0.072}}, {"layer": "ZrSSe (Se–Zr–S from the bottom)", "structure": "octahedral (T)", "r²SCAN+rVV10": {"own_lattice_constant_A": 3.733, "strain_percent": 0.0, "size_of_its_own_step_V": 0.072}}], "symmetry": "The pair has a centre of inversion at every shift, so no stacking has a dipole, and it isn't a sliding ferroelectric.", "lattice_constant_A": {"r²SCAN+rVV10": 3.733, "rev-vdW-DF2": 3.713, "optB86b-vdW": 3.708, "LDA": 3.657}, "binding_energy_in_the_lower_hollow_meV_per_A2": {"r²SCAN+rVV10": 17.73, "LDA": 15.28}, "stackings": {"first hollow": {"sites": "AbC AbC", "spacing_A": {"r²SCAN+rVV10": 3.082, "rev-vdW-DF2": 2.968, "optB86b-vdW": 2.976, "LDA": 2.791}, "upward_force_left_on_the_upper_layer_eV_per_A_per_cell": {"HSE06-D3(BJ)": -0.135}, "shear_mode_of_rigid_layers_per_cm": {"r²SCAN+rVV10": 19.1, "optB86b-vdW": 20.8, "LDA": 24.1}, "breathing_mode_of_rigid_layers_per_cm": {"r²SCAN+rVV10": 34.9, "rev-vdW-DF2": 37.0, "optB86b-vdW": 36.6, "LDA": 42.7}, "gap_eV": {"r²SCAN+rVV10": 1.006, "rev-vdW-DF2": 0.582, "rev-vdW-DF2 with spin–orbit coupling": 0.467, "optB86b-vdW": 0.576, "LDA": 0.404, "HSE06": 1.407}, "valence_and_conduction_edges_against_the_vacuum_above_eV": {"r²SCAN+rVV10": [-6.183, -5.178], "rev-vdW-DF2": [-5.964, -5.383], "rev-vdW-DF2 with spin–orbit coupling": [-5.85, -5.383], "optB86b-vdW": [-5.926, -5.35], "LDA": [-5.86, -5.456], "HSE06": [-6.407, -5.0]}, "their_places": {"r²SCAN+rVV10": ["Γ, with 50% and 50% on the layers from the bottom", "M, with 50% and 50% on the layers from the bottom"], "rev-vdW-DF2 with spin–orbit coupling": ["Γ, with 50% and 50% on the layers from the bottom", "M, with 50% and 50% on the layers from the bottom"], "HSE06": ["Γ, with 50% and 50% on the layers from the bottom", "M, with 50% and 50% on the layers from the bottom"]}}, "second hollow": {"sites": "AbC BcA", "energy_over_the_first_hollow_meV_per_cell": {"r²SCAN+rVV10": 25.43, "LDA": 53.32, "HSE06-D3(BJ)": 44.07}, "spacing_A": {"r²SCAN+rVV10": 3.249, "rev-vdW-DF2": 3.165, "optB86b-vdW": 3.171, "LDA": 3.042}, "upward_force_left_on_the_upper_layer_eV_per_A_per_cell": {"HSE06-D3(BJ)": -0.122}, "shear_mode_of_rigid_layers_per_cm": {"r²SCAN+rVV10": 11.7, "optB86b-vdW": 11.2, "LDA": 9.4}, "breathing_mode_of_rigid_layers_per_cm": {"r²SCAN+rVV10": 33.1, "rev-vdW-DF2": 34.2, "optB86b-vdW": 34.0, "LDA": 35.7}, "gap_eV": {"r²SCAN+rVV10": 0.962, "rev-vdW-DF2": 0.535, "rev-vdW-DF2 with spin–orbit coupling": 0.421, "optB86b-vdW": 0.531, "LDA": 0.345, "HSE06": 1.357}, "valence_and_conduction_edges_against_the_vacuum_above_eV": {"r²SCAN+rVV10": [-6.166, -5.205], "rev-vdW-DF2": [-5.941, -5.406], "rev-vdW-DF2 with spin–orbit coupling": [-5.827, -5.407], "optB86b-vdW": [-5.904, -5.373], "LDA": [-5.831, -5.486], "HSE06": [-6.392, -5.035]}, "their_places": {"r²SCAN+rVV10": ["Γ, with 50% and 50% on the layers from the bottom", "M, with 50% and 50% on the layers from the bottom"], "rev-vdW-DF2 with spin–orbit coupling": ["Γ, with 50% and 50% on the layers from the bottom", "M, with 50% and 50% on the layers from the bottom"], "HSE06": ["Γ, with 50% and 50% on the layers from the bottom", "M, with 50% and 50% on the layers from the bottom"]}}, "bridge": {"sites": "midway between the hollows", "energy_over_the_first_hollow_meV_per_cell": {"r²SCAN+rVV10": 27.3, "LDA": 45.05, "HSE06-D3(BJ)": 45.38}, "spacing_A": {"r²SCAN+rVV10": 3.255, "LDA": 3.016}, "upward_force_left_on_the_upper_layer_eV_per_A_per_cell": {"HSE06-D3(BJ)": -0.122}}, "eclipsed": {"sites": "AbC CaB", "energy_over_the_first_hollow_meV_per_cell": {"r²SCAN+rVV10": 83.54, "LDA": 97.58, "HSE06-D3(BJ)": 139.52}, "spacing_A": {"r²SCAN+rVV10": 3.714, "rev-vdW-DF2": 3.603, "optB86b-vdW": 3.606, "LDA": 3.479}, "upward_force_left_on_the_upper_layer_eV_per_A_per_cell": {"HSE06-D3(BJ)": -0.107}}}, "sliding_between_the_hollows": {"methods_agree_on_the_lower_hollow": "yes", "barrier_from_the_lower_hollow_meV_per_cell": {"r²SCAN+rVV10": 29.67, "LDA": 54.32}, "barrier_from_the_lower_hollow_meV_per_A2": {"r²SCAN+rVV10": 2.458, "LDA": 4.689}, "barrier_from_the_higher_hollow_meV_per_cell": {"r²SCAN+rVV10": 4.24, "LDA": 0.99}, "largest_shear_stress_out_of_the_lower_hollow_MPa": {"r²SCAN+rVV10": 470.0, "LDA": 802.0}}, "r²SCAN+rVV10_along_the_long_diagonal": {"shift_from_the_eclipsed_stacking_A": [0.0, 1.078, 2.155, 2.694, 3.233, 3.772, 4.311, 5.388], "energy_meV_per_cell": [83.54, 54.19, 0.0, 12.95, 27.3, 29.0, 25.43, 58.02], "spacing_A": [3.714, 3.454, 3.082, 3.16, 3.255, 3.271, 3.249, 3.489]}, "r²SCAN+rVV10_structure_in_the_first_hollow": {"cell_A": [[3.2329, -1.8665, 0.0], [3.2329, 1.8665, 0.0], [0.0, 0.0, 24.0]], "fractional_positions": {"S": "0.0000 0.0000 0.3104; 0.6667 0.6667 0.6896", "Zr": "0.3333 0.3333 0.3683; 0.3333 0.3333 0.6317", "Se": "0.6667 0.6667 0.4358; 0.0000 0.0000 0.5642"}}, "run_times": ["r²SCAN+rVV10 relaxation in VASP, 6 runs (3 to 6 atoms): 83 to 378 s each on 8 vCPUs (AMD EPYC, Intel Xeon).", "r²SCAN+rVV10 relaxation in VASP, 6 runs (6 atoms): 192 to 523 s each on 16 vCPUs (AMD EPYC, Intel Xeon).", "r²SCAN+rVV10 single point and bands in VASP, 2 runs (6 atoms): 110 to 130 s each on 16 vCPUs (AMD EPYC, Intel Xeon).", "r²SCAN+rVV10 single points in VASP, 2 runs (6 atoms): 332 to 609 s each on 8 vCPUs (AMD EPYC).", "rev-vdW-DF2 relaxation in VASP, 10 runs (3 to 6 atoms): 39 to 392 s each on 8 vCPUs (AMD EPYC, Intel Xeon).", "rev-vdW-DF2 single point and bands in VASP, 2 runs (6 atoms): 74 to 106 s each on 8 vCPUs (AMD EPYC).", "rev-vdW-DF2 single point and bands with spin–orbit coupling in VASP, 2 runs (6 atoms): 178 to 267 s each on 16 vCPUs (AMD EPYC, Intel Xeon).", "rev-vdW-DF2 single points in VASP, 2 runs (6 atoms): 180 to 197 s each on 8 vCPUs (Intel Xeon).", "optB86b-vdW relaxation in VASP, 10 runs (3 to 6 atoms): 27 to 706 s each on 8 vCPUs (AMD EPYC, Intel Xeon).", "optB86b-vdW single point and bands in VASP, 2 runs (6 atoms): 87 to 91 s each on 8 vCPUs (AMD EPYC).", "optB86b-vdW single points in VASP, 2 runs (6 atoms): 215 to 226 s each on 8 vCPUs (AMD EPYC).", "LDA relaxation in VASP, 10 runs (3 to 6 atoms): 19 to 494 s each on 8 vCPUs (AMD EPYC, Intel Xeon).", "LDA single point and bands in VASP, 2 runs (6 atoms): 67 to 77 s each on 8 vCPUs (AMD EPYC, Intel Xeon).", "LDA single points in VASP, 2 runs (6 atoms): 147 to 169 s each on 8 vCPUs (AMD EPYC).", "HSE06-D3(BJ) single point in VASP, 4 runs (6 atoms): 556 to 2,091 s each on 32 vCPUs (AMD EPYC).", "r²SCAN+rVV10 single points with spin in VASP, 2 runs (6 atoms): 501 to 623 s each on 8 vCPUs (AMD EPYC, Intel Xeon).", "r²SCAN+rVV10 single points of the layers, together and alone, in VASP, 2 runs (6 atoms): 168 to 182 s each on 8 vCPUs (AMD EPYC)."]}